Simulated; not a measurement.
{"formula": "MgAl2O4", "space_group": "Fd-3m", "property": "a dopant's or impurity's charge states, levels and formation energy", "of": {"defect": "Sr on Mg's site"}, "series": ["Guests on Mg's site in MgAl2O4 (Fd-3m)", "Sr on Mg's site in different crystals"], "results": {"r²SCAN": {"method": {"name": "r²SCAN supercell at one k-point, searched from several starting structures in PBEsol, corrected for its size, and set against HSE06's band edges, with the energies of the states that are stable or nearly so from a larger supercell of 182 atoms", "program": "VASP 6.6.1 for the supercells and the alignment of the band edges, and our DFT code for the host's permittivities, gap in HSE06 and competing phases, with our own scripts for the search, the relaxations and the size correction", "known_error": "As it's run here, against 16 measured levels of s and p elements on a site (12 in Si or Ge), this method was 0.09 eV off on average, or 7% of the gap (34% at worst), where guessing mid-gap is 31% off. That passed our mark. It gave no value for 2 more. The tests of the method as it's run here weren't blind: the calculation, and our rules for which values count, were refined after results on those cases had been seen, though nothing was fitted to them. Localised holes have come out as much as 0.8 eV too deep, which for Zn in Ga₂O₃ was 108% of the measured depth. Formation energies were checked only for 8 interstitial 3d metals in Si, and were 0.43 eV (16%) from measured ones on average, and mostly too low.", "formation_energies": "They are VASP's, all lowered by 0.04 eV, which is our DFT code's difference from it on single points at a charge of 0, each with its own elements. That is because VASP's PAW files here are lighter."}, "values": {"host_band_gap_in_HSE06_eV": 7.18, "stable_charges": [1, 0], "further_charges_may_be_stable": true, "transition_levels": [{"charges": "+1/0", "rests_on": "the carrier's orbital in the distorted cell without it, which avoids self-interaction", "above_valence_band_eV": 1.27, "below_conduction_band_eV": 5.91, "kind": "hole localised at the defect"}], "formation_energy_with_fermi_level_at_valence_band_top_eV": {"+1": 1.44, "0": 2.71}, "formation_energy_with_fermi_level_in_mid_gap_eV": 2.71, "growth_for_these_energies": {"favours_the_defect": "most", "chemical_potentials_from_elements_at_0_K_eV": {"Sr": -5.35, "Mg": -4.89}, "in_equilibrium_with": ["solid SrAl₂O₄ from the Materials Project"]}, "unpaired_electrons": {"+1": 1, "0": 0}, "capture_of_a_carrier": {"charge_before": 1, "captures": "electron", "zero_phonon_line_eV": 5.91, "relaxation_energy_eV": 1.29, "mean_phonon_energy_meV": 83, "huang_rhys_factor": 15.5, "classical_barrier_to_nonradiative_capture_eV": 4.15, "emission_peak_if_radiative_eV": 4.62, "emission_width_at_300_K_eV": 0.8}}, "bader_charges": {"method": "Bader's partition of r²SCAN's density in our DFT code, on VASP's structures and spins, in units of e. They are usually much smaller than formal charges.", "by_the_cell's_charge": {"0": {"guest": 1.55, "atom_that_it_replaces": 1.75, "nearest_neighbours": [{"element": "O", "count": 4, "mean_charge": -1.69, "in_the_perfect_crystal": -1.73}]}}}, "second_code": {"method": "Our DFT code repeated the stable states in r²SCAN as single points on VASP's structures and spins, with its own PAW files and its own energies of the elements. It then searched each for a lower electronic state, with the spin free and the atoms held. The structures, the band edges, any change in a larger supercell and any hydrogen-like estimate are taken from the first calculation, so those aren't checked. For a localised carrier only the closed shell at its structure was repeated, since its energy is taken from that.", "levels_above_valence_band": {"(+1/0)": {"VASP_eV": 1.27, "dft_eV": 1.25, "difference_as_percent_of_the_gap": -0.2}}, "formation_energy_from_the_elements_in_mid_gap": {"VASP_eV": 2.3, "dft_eV": 2.26, "difference_as_percent": -1.9}, "search_by_charge": {"0": "It found no state more than 0.05 eV lower."}}}, "HSE06": {"method": {"name": "HSE06 supercell at one k-point, with the atoms relaxed from where r²SCAN left them after a search in PBEsol, and corrected for its size, with r²SCAN's changes of energy in a larger supercell of 182 atoms", "program": "Our DFT code, after the semilocal runs in VASP 6.6.1, with our own scripts for the search, the relaxations and the size correction", "known_error": "As it's run here, against 18 measured levels of s and p elements on a site (13 in Si or Ge), this method was 0.08 eV off on average, or 9% of the gap (36% at worst), and mostly too high, where guessing mid-gap is 32% off. That passed our mark. The tests of the method as it's run here weren't blind: the calculation, and our rules for which values count, were refined after results on those cases had been seen, though nothing was fitted to them. It usually binds a localised hole less deeply than the study in r²SCAN does."}, "values": {"host_band_gap_eV": 7.18, "stable_charges": [2, 1, 0], "transition_levels": [{"charges": "+2/+1", "above_valence_band_eV": 0.27, "below_conduction_band_eV": 6.91}, {"charges": "+1/0", "above_valence_band_eV": 0.43, "below_conduction_band_eV": 6.75}], "capture_of_a_carrier": {"charge_before": 1, "captures": "electron", "zero_phonon_line_eV": 6.75, "relaxation_energy_eV": 1.3, "mean_phonon_energy_meV": 82, "huang_rhys_factor": 15.8, "classical_barrier_to_nonradiative_capture_eV": 5.73, "emission_peak_if_radiative_eV": 5.46, "emission_width_at_300_K_eV": 0.8}, "further_charges_may_be_stable": true}}, "DD-RSH-CAM": {"method": {"name": "DD-RSH-CAM supercell at one k-point, with the atoms relaxed from where r²SCAN left them after a search in PBEsol, and corrected for its size, with r²SCAN's changes of energy in a larger supercell of 182 atoms", "program": "Our DFT code, after the semilocal runs in VASP 6.6.1, with our own scripts for the search, the relaxations and the size correction", "known_error": "As it's run here, against 16 measured levels of s and p elements on a site (13 in Si or Ge), this method was 0.10 eV off on average, or 10% of the gap (42% at worst), and mostly too high, where guessing mid-gap is 31% off. That passed our mark. It gave no value for 2 more. The tests of the method as it's run here weren't blind: the calculation, and our rules for which values count, were refined after results on those cases had been seen, though nothing was fitted to them. Localised holes have come out over 1 eV too deep, which for Li in MgO is over 150% of the measured depth."}, "values": {"host_band_gap_eV": 9.23, "stable_charges": [2, 1, 0], "transition_levels": [{"charges": "+2/+1", "above_valence_band_eV": 1.77, "below_conduction_band_eV": 7.47}, {"charges": "+1/0", "above_valence_band_eV": 1.78, "below_conduction_band_eV": 7.46}], "capture_of_a_carrier": {"charge_before": 1, "captures": "electron", "zero_phonon_line_eV": 7.46, "relaxation_energy_eV": 1.59, "mean_phonon_energy_meV": 84, "huang_rhys_factor": 19.0, "classical_barrier_to_nonradiative_capture_eV": 5.4, "emission_peak_if_radiative_eV": 5.86, "emission_width_at_300_K_eV": 0.89}, "further_charges_may_be_stable": true}}}, "agreement": "The functionals r²SCAN, HSE06 and DD-RSH-CAM agree that this defect can turn positive (a donor level), but not on its charges: in r²SCAN it is stable at a charge of +1 and 0; in HSE06 and DD-RSH-CAM at +2, +1 and 0. A level counts here however deep it is, and needn't dope the crystal. In r²SCAN a state at a disputed charge isn't counted, so that difference may not be real. Further charges may be stable in each. Of the levels that can be compared, (+2/+1) differs most: HSE06 and DD-RSH-CAM put it 4% and 19% of the way up their gaps, and differ by 15% of the gap. These results aren't independent: the hybrids start from r²SCAN's structures and spins, or from each other's, and try no other charge, and r²SCAN takes HSE06's band edges.", "formation_energy_from_the_elements_in_mid_gap": {"about": "The guest comes from its element at 0 K, and any atom that it replaces returns to its own, so no compound limits their chemical potentials. The Fermi level is in the middle of HSE06's gap, and each method has its own lowest charge there. The elements have r²SCAN's structures and magnetic orders in each method, but for weak moments and moves worth under 0.05 eV, and any change that r²SCAN found in a larger supercell is added in each. Unless it's noted otherwise, the r²SCAN and rev-vdW-DF2 values are VASP's, shifted by our DFT code's difference from it on single points in r²SCAN. The HSE06 value comes from the same code and supercells as its levels, with no dispersion forces. The rev-vdW-DF2 value comes from single points in VASP on r²SCAN's structures and spins, at each charge within 0.5 eV of the lowest in r²SCAN. HSE06's and rev-vdW-DF2's formation energies haven't been checked against measurements.", "r²SCAN": {"program": "VASP, shifted towards our DFT code", "charge": 0, "energy_eV": 2.26}, "HSE06": {"program": "our DFT code", "charge": 0, "energy_eV": 2.21, "by_charge_with_fermi_level_at_valence_band_top_eV": {"+2": 1.51, "+1": 1.78, "0": 2.21}}, "rev-vdW-DF2": {"program": "VASP, shifted towards our DFT code", "charge": 0, "energy_eV": 2.3}, "agreement": {"on_the_sign": "they agree", "spread_eV": 0.09, "spread_as_percent_of_the_mean_size": 4}}, "explaining_quantities": {"about": "These are for the first supercell, and the charges that came out stable, except those whose energy is only an estimate. Each functional relaxes from the last one's structure, and stops once it's predicted to gain under 8 meV more (16 in r²SCAN, after its first step), so distances may be a few hundredths of an Å off its own minimum, or still the last one's. One k-point can split bonds that should be equal, by as much as 6% for a soft centre in a narrow gap, and so a splitting of that size doesn't show a real distortion. A guest's move off its site may be false too. Orbitals are Kohn–Sham ones at the supercell's one k-point, which misses the band edges, and count from that functional's own valence-band top with no correction for the cell's charge, so they aren't transition levels. The nearest atoms needn't all be bonded.", "host_band_edges_on_r²SCAN's_structure_with_the_mean_potentials_aligned": {"r²SCAN": {"valence_band_top_eV": 0.0, "conduction_band_bottom_eV": 6.2}, "HSE06": {"valence_band_top_eV": -0.86, "conduction_band_bottom_eV": 6.32}}, "host_static_permittivity_in_r²SCAN_principal_values": [8.0, 8.0, 8.0], "r²SCAN": {"moments_and_shares": "within VASP's atomic spheres", "nearest_atoms_of_the_replaced_atom_Å": {"O": [1.94, 1.94, 1.94, 1.94]}, "by_charge": {"+1": {"nearest_atoms_Å": {"O": [2.18, 2.18, 2.18, 2.2]}, "guest_off_its_site_Å": 0.12, "largest_move_of_a_host_atom_Å": 0.38, "percent_of_the_trapped_carrier_on_the_guest": 10}, "0": {"no_atom_moved_in_this_functional": true, "nearest_atoms_Å": {"O": [2.16, 2.16, 2.17, 2.17]}, "guest_off_its_site_Å": 0.01, "largest_move_of_a_host_atom_Å": 0.23, "the_cell's_moment_μB": 0, "highest_filled_orbital": {"eV": 0.31, "percent_on_the_guest": 8}, "lowest_empty_orbital": {"eV": 7.0, "percent_on_the_guest": 2}}}}, "HSE06": {"moments_and_shares": "Hirshfeld's and Voronoi's, in our DFT code", "nearest_atoms_of_the_replaced_atom_Å": {"O": [1.94, 1.94, 1.94, 1.94]}, "by_charge": {"+2": {"nearest_atoms_Å": {"O": [2.22, 2.24, 2.25, 2.36]}, "guest_off_its_site_Å": 0.42, "largest_move_of_a_host_atom_Å": 1.07, "the_cell's_moment_μB": 0, "highest_filled_orbital": {"eV": 0.11, "percent_on_the_guest": 2}, "lowest_empty_orbital": {"eV": 5.48, "percent_on_the_guest": 6}}, "+1": {"nearest_atoms_Å": {"O": [2.17, 2.17, 2.17, 2.18]}, "guest_off_its_site_Å": 0.11, "largest_move_of_a_host_atom_Å": 0.36, "the_cell's_moment_μB": 1, "moment_on_the_guest_μB": 0.04, "highest_filled_orbital": {"eV": 0.21, "percent_on_the_guest": 3}, "lowest_empty_orbital": {"eV": 1.56, "percent_on_the_guest": 4}}, "0": {"no_atom_moved_in_this_functional": true, "nearest_atoms_Å": {"O": [2.16, 2.16, 2.17, 2.17]}, "guest_off_its_site_Å": 0.01, "largest_move_of_a_host_atom_Å": 0.23, "the_cell's_moment_μB": 0, "highest_filled_orbital": {"eV": 0.25, "percent_on_the_guest": 4}, "lowest_empty_orbital": {"eV": 8.0, "percent_on_the_guest": 1}}}}, "DD-RSH-CAM": {"moments_and_shares": "Hirshfeld's and Voronoi's, in our DFT code", "nearest_atoms_of_the_replaced_atom_Å": {"O": [1.95, 1.95, 1.95, 1.95]}, "by_charge": {"+2": {"nearest_atoms_Å": {"O": [2.22, 2.24, 2.25, 2.4]}, "guest_off_its_site_Å": 0.39, "largest_move_of_a_host_atom_Å": 1.08, "the_cell's_moment_μB": 0, "highest_filled_orbital": {"eV": 0.06, "percent_on_the_guest": 2}, "lowest_empty_orbital": {"eV": 8.44, "percent_on_the_guest": 9}}, "+1": {"nearest_atoms_Å": {"O": [2.18, 2.18, 2.18, 2.19]}, "guest_off_its_site_Å": 0.08, "largest_move_of_a_host_atom_Å": 0.33, "the_cell's_moment_μB": 1, "moment_on_the_guest_μB": 0.05, "highest_filled_orbital": {"eV": 0.2, "percent_on_the_guest": 3}, "lowest_empty_orbital": {"eV": 4.53, "percent_on_the_guest": 6}}, "0": {"nearest_atoms_Å": {"O": [2.18, 2.17, 2.18, 2.18]}, "guest_off_its_site_Å": 0.01, "largest_move_of_a_host_atom_Å": 0.23, "the_cell's_moment_μB": 0, "highest_filled_orbital": {"eV": 0.19, "percent_on_the_guest": 3}, "lowest_empty_orbital": {"eV": 10.11, "percent_on_the_guest": 1}}}}}, "structure": {"host": {"relaxed_in": "r²SCAN", "relaxed_by": "our DFT code", "origin_choice": 2, "cell": {"a": 8.085}, "sites": [["Mg", "8a", 0.125, 0.125, 0.125], ["Al", "16d", 0.5, 0.5, 0.5], ["O", "32e", 0.2636, 0.2636, 0.2636]], "starting_structure": "a measured one from the Crystallography Open Database"}, "defect_in_r²SCAN": {"supercell_vectors_Å": [[-8.085, -4.042, 4.042], [-4.042, 4.042, 8.085], [-4.042, 8.085, -4.042]], "the_16_nearest_atoms_from_the_guest_by_charge_Å": {"+1": [["O", 1.31, 1.14, 1.31], ["O", -1.17, -1.3, 1.3], ["O", 1.3, -1.3, -1.17], ["O", -1.3, 1.21, -1.3], ["O", 0.93, 3.03, -0.84], ["O", -0.84, 3.03, 0.93], ["O", 0.95, 0.83, -3.07], ["O", -3.07, 0.83, 0.95], ["O", -0.84, -0.94, -3.07], ["O", -3.07, -0.94, -0.84], ["Al", 1.11, 2.98, 1.11], ["Al", -0.99, 3.09, -0.98], ["O", 3.18, 0.81, -0.82], ["O", -0.82, 0.81, 3.19], ["O", -0.83, -3.19, -0.83], ["Al", -3.01, -1.12, 1.11]], "0": [["O", 1.26, -1.23, -1.26], ["O", -1.26, -1.23, 1.26], ["O", 1.25, 1.26, 1.25], ["O", -1.24, 1.27, -1.25], ["O", -0.89, -3.09, -0.89], ["O", 0.89, -3.09, 0.89], ["O", -0.88, 0.89, 3.12], ["O", 3.12, 0.89, -0.88], ["O", -3.13, -0.88, -0.89], ["O", -0.89, -0.88, -3.14], ["O", 3.13, -0.89, 0.9], ["O", 0.9, -0.89, 3.13], ["O", -3.14, 0.91, 0.9], ["Al", -1.04, -3.05, 1.05], ["Al", 1.05, -3.05, -1.05], ["O", 0.9, 0.91, -3.14]]}}}, "notes": {"on all the methods": ["Charges from +2 to −2 were calculated, in a supercell of 84 atoms whose images lie 9.9 Å apart. There, at one mean-value k-point, away from Γ, VASP relaxed 23 defect structures with PBEsol, and then, with r²SCAN, the best at each charge that the defect held. A relaxation stops, often at its first step in the second functional, once it is predicted to gain under 4 meV more in the first or 8 meV in the second (16 after its first step), and that gain is counted. One that runs out of steps may have up to 50 meV left. The size correction (after Kumagai and Oba) uses a static permittivity of 8.0. Of the structures in PBEsol, 4 began from random distortions, at a charge of 0. Where PBEsol left other forms near the best there, the lowest few were relaxed in r²SCAN too. That stage found no clearly lower state that is counted.", "An electron that might trap itself beside it wasn't sought.", "Only the nearest neighbours are listed, so longer bonds may be left out.", "Every value leaves out spin–orbit coupling, which in r²SCAN hardly changes the host's gap.", "The host was relaxed with its symmetry kept. On a coarser k-mesh that both codes took, VASP's gap with the supercell's PAW files differs from our DFT code's in HSE06 by −0.018 eV (−0.3%), and in DD-RSH-CAM by −0.079 eV (−0.9%). The conduction-band bottom is set by our DFT code's gap, so depths below it from VASP's cells would change by as much against VASP's own.", "DD-RSH-CAM's share of exact exchange comes from the electronic permittivity in r²SCAN, and wasn't made self-consistent. Fitted to the screening in the random-phase approximation on r²SCAN's bands, its inverse range is 1.50 Å⁻¹.", "The search can still miss a lower structure. In 91 settled defects of a random sample, twelve further random starting structures at each charge that they held lowered the least energy at some Fermi level by over 0.1 eV in 11, in r²SCAN's first supercell. The median of those falls was 0.4 eV (17% of the gap), and the largest 1.9 eV. Counting unstable charges too, 27 of 424 states fell by over 0.1 eV. This record's values include no such further random structures.", "To scale any error here, 0.1 eV is 1.4% of this crystal's gap in HSE06. The tests and other runs of ours that the methods' notes cite mostly used earlier builds of the programs."], "on r²SCAN": ["Aligned by the mean electrostatic potential, HSE06's valence-band top lies 0.86 eV below r²SCAN's, and its conduction-band bottom 0.11 eV above r²SCAN's, whose gap is 6.20 eV with the supercell's settings. Unless it is said below, a deep level stays put while those edges move, so its depth changes by that edge's shift.", "With r²SCAN, VASP also relaxed the states that are stable or nearly so in a larger supercell, of 182 atoms whose images lie 12.8 Å apart, and corrected them likewise. That changed their energies by +0.01 eV at +1 with the hole trapped, 0.00 eV at +1 with the hole trapped in another way and −0.10 eV at 0. The results include those changes, while the structures and the relaxation that follows a capture are the first cell's. Any other charge takes the change of the nearest one that was repeated without a trapped carrier. Counting from the valence-band top, the first cell alone gave (+1/0) at 1.37 eV. A still larger cell might move (+1/0) by up to as much again, either way.", "At the level (+1/0) the hole is localised on a pair of O that were 2.43 Å apart. Its energy is taken from the orbital that it empties, in the distorted cell with that orbital filled, since r²SCAN would spread it out, and moves with the valence-band top from r²SCAN to HSE06.", "At a charge of 0, it has 4 O at 2.17 Å, where Mg had 4 O at 1.94 Å. At a charge of +1 the defect has the localised hole. It is shared by two O, which close from 2.43 to 2.22 Å and hold 54% and 23% of its orbital.", "At a charge of +1 the defect can capture an electron from the conduction-band bottom, which frees 5.91 eV. The atoms then move, by 1.8 amu^½ Å in mass-weighted distance, and give 1.29 eV to phonons, so the emission peaks at 4.62 eV. Of that relaxation, 0.43 eV is the correction for the cell's size, mostly for the ions' polarisation beyond it. The motion and its forces are only those within the cell. By the forces that set off that motion, the phonons' mean energy is 83 meV, and so the Huang–Rhys factor is 15. That makes the band 0.77 eV wide at half its height in the cold, and 0.80 eV at 300 K. The two states' parabolas cross 4.1 eV up, which is the classical barrier to capture without light. Any error in HSE06's gap passes into these energies. Stiff modes rule the phonons' mean energy, so the Huang–Rhys factor is a lower bound. In our tests of an earlier version of this method in GaN, emission peaks were 0.15 to 0.9 eV too low, or 4 to 26% of its gap.", "These further numbers aren't settled. A state at a charge of +2 isn't counted, since this method can't put a further, loosely held hole on the same footing as the trapped first one. If it is counted, then by r²SCAN's own states, at +2, +1 and 0, without the trapped one, (+2/0) lies 0.32 eV above the valence-band top.", "By this method a hole also traps itself in the perfect crystal, by 0.67 eV, so no more than the rest of its depth binds it to the defect.", "O₂ is taken as no richer than at 1000 K and 1 bar, and all else is at 0 K.", "HSE06 often makes so wide a gap too narrow, by a few tenths of an eV or, in the widest, by over 2 eV, so levels may lie further from one edge or both than is given, and one just inside the true gap may be missed. The edges' error also passes into the formation energies of charged states, and of those with a shallow or localised carrier.", "The chemical potentials rest on energies at 0 K in r²SCAN, by our DFT code, of the elements, the host and any competing phases, each relaxed within its symmetry and searched for lower magnetic states in small cells. Those phases were picked from lists of known and predicted crystals by earlier calculations and learned potentials' estimates, so one may have been missed. Unmeasured cells that seem to be only the host with a little of the guest weren't counted.", "The formation energy depends only on the difference between the two chemical potentials, and other pairs may give the same."], "on HSE06": ["Our DFT code then relaxed the perfect cell and four of the defect's structures in HSE06, on the same lattice. The perfect cell's atoms hardly moved. The valence-band top and the gap of 7.18 eV are HSE06's by our DFT code for the crystal's own cell, whose atoms were relaxed likewise, but on a k-mesh and with its symmetry kept. That hardly changed the gap.", "At each structure's end our DFT code searched for a lower electronic state, with the net spin free. The atoms were held in that search, so it can miss a state that is lower only once they have moved. For the states that count it found none more than 0.03 eV lower.", "With r²SCAN, VASP also relaxed the states that are stable or nearly so in a larger supercell, of 182 atoms whose images lie 12.8 Å apart, and corrected them likewise. That changed their energies by 0.00 eV at +1 and −0.10 eV at 0. HSE06 wasn't run in that cell, and its energies at those charges are given the same changes. A still larger cell might move a level by up to as much again, either way. Any other charge takes the change of the nearest one that was repeated without a trapped carrier. Where its own hole is spread and not trapped, that state takes the change of the one without it.", "As the Fermi level rises through the gap, the defect's charge goes from +2 to +1, then 0. (+2/+1) lies 0.27 eV above the valence-band top and 6.91 eV below the conduction-band bottom. (+1/0) lies 0.43 eV above the valence-band top and 6.75 eV below the conduction-band bottom. No negative state was found to be stable in the gap.", "Counting from the valence-band top, the study from r²SCAN's energies, in the same gap, has (+1/0) at 1.27 eV. That study's energy at a charge of +1 isn't plain r²SCAN's, whose self-interaction tends to spread a carrier. The trapped hole's energy is taken from its orbital, as calculated in the same structure without that carrier.", "At a charge of 0, it has 4 O at 2.17 Å, where Mg had 4 O at 1.94 Å. At a charge of +1, with one unpaired electron and 79% of the atoms' spin on two O, it has 4 O at 2.18 Å, where Mg had 4 O at 1.94 Å. At a charge of +2, it has 4 O at 2.22 to 2.36 Å, where Mg had 4 O at 1.94 Å, and lies 0.4 Å off the site, and one O atom has moved 1.1 Å away from the defect's site, and two O have formed a bond of 1.46 Å.", "The defect's own relaxation in HSE06 gained 0.05 eV at +2, 0.01 eV at +1 and 0.00 eV at 0. With self-interaction taken out, the study in r²SCAN traps a hole 1.27 eV from the valence-band top, at a charge of +1. Methods can differ by half an eV or more on such a carrier, even on one structure.", "At a charge of +1 the defect can capture an electron from the conduction-band bottom, which frees 6.75 eV. The atoms then move, by 1.8 amu^½ Å in mass-weighted distance, and give 1.30 eV to phonons, so the emission peaks at 5.46 eV. Of that relaxation, 0.39 eV is the correction for the cell's size, mostly for the ions' polarisation beyond it. The motion and its forces are only those within the cell. By the forces that set off that motion, the phonons' mean energy is 82 meV, and so the Huang–Rhys factor is 16. That makes the band 0.77 eV wide at half its height in the cold, and 0.80 eV at 300 K. The two states' parabolas cross 5.7 eV up, which is the classical barrier to capture without light. Any error in HSE06's gap passes into these energies. Stiff modes rule the phonons' mean energy, so the Huang–Rhys factor is a lower bound. This hybrid's light, as it's calculated here, wasn't checked against measurement.", "That near the valence-band top, and at so high a charge, (+2/+1) may not lie in the gap at all, given the error of the correction for the cell's size.", "The charge +1 is stable by only 0.08 eV, which is within this method's error, so it may not be stable at all. HSE06 often makes so wide a gap too narrow, by a few tenths of an eV or, in the widest, by over 2 eV, so levels may lie further from one edge or both than is given, and one just inside the true gap may be missed.", "The search didn't go past a charge of +2, at which two O are bonded to each other. Such a state can often take a further hole, so a higher charge may be stable.", "The search can miss holes that are trapped on separate anions, and the hybrid was given a further start for them only where its notes say so, on one choice of atoms. So a state with several holes may lie lower than any here, by some tenths of an eV or more, which would move or add levels on the valence band's side.", "At a charge of +2, some of the holes are in a bond between the host's own O atoms. In HSE06 the lowest such bond that we found in the perfect crystal, calculated likewise, has its own level (+2/0) 0.03 eV above the valence-band top. To move two of the defect's holes into one far away would cost 0.63 eV at +2 (by that bond's energy in the first supercell).", "This Sr has no valence electron left to give once the defect's charge is 0, so at +2 the further holes are on the host's atoms."], "on DD-RSH-CAM": ["Our DFT code then relaxed the perfect cell and four of the defect's structures in DD-RSH-CAM, on the same lattice. The perfect cell's atoms moved by up to 0.01 Å, which gained 0.05 eV, and the defect's structures were given the same moves beforehand. The valence-band top and the gap of 9.24 eV are DD-RSH-CAM's by our DFT code for the crystal's own cell, whose atoms were relaxed likewise, but on a k-mesh and with its symmetry kept. That narrowed the gap by 0.02 eV. DD-RSH-CAM's share of exact exchange falls from 100% at short range to 34% at long range, which is the inverse of the crystal's electronic permittivity, and is half way between at 0.3 Å.", "At each structure's end our DFT code searched for a lower electronic state, with the net spin free. The atoms were held in that search, so it can miss a state that is lower only once they have moved. For the states that count it found none more than 0.03 eV lower.", "With r²SCAN, VASP also relaxed the states that are stable or nearly so in a larger supercell, of 182 atoms whose images lie 12.8 Å apart, and corrected them likewise. That changed their energies by 0.00 eV at +1 and −0.10 eV at 0. DD-RSH-CAM wasn't run in that cell, and its energies at those charges are given the same changes. A still larger cell might move a level by up to as much again, either way. Any other charge takes the change of the nearest one that was repeated without a trapped carrier. Where its own hole is spread and not trapped, that state takes the change of the one without it.", "As the Fermi level rises through the gap, the defect's charge goes from +2 to +1, then 0. (+2/+1) lies 1.77 eV above the valence-band top and 7.47 eV below the conduction-band bottom. (+1/0) lies 1.78 eV above the valence-band top and 7.46 eV below the conduction-band bottom. No negative state was found to be stable in the gap.", "Counting from the valence-band top, the study from r²SCAN's energies, in HSE06's gap of 7.2 eV, has (+1/0) at 1.27 eV. That puts (+1/0) 5.91 eV below HSE06's conduction-band bottom. That study's energy at a charge of +1 isn't plain r²SCAN's, whose self-interaction tends to spread a carrier. The trapped hole's energy is taken from its orbital, as calculated in the same structure without that carrier.", "At a charge of 0, it has 4 O at 2.18 Å, where Mg had 4 O at 1.95 Å. At a charge of +1, with one unpaired electron and 64% of the atoms' spin on one O, it has 4 O at 2.18 Å, where Mg had 4 O at 1.95 Å. At a charge of +2, it has 4 O at 2.22 to 2.40 Å, where Mg had 4 O at 1.95 Å, and lies 0.4 Å off the site, and one O atom has moved 1.1 Å away from the defect's site, and two O have formed a bond of 1.45 Å.", "The defect's own relaxation in DD-RSH-CAM gained 0.09 eV at +2, 0.04 eV at +1 and 0.01 eV at 0. With self-interaction taken out, the study in r²SCAN traps a hole 1.27 eV from the valence-band top, at a charge of +1. Methods can differ by half an eV or more on such a carrier, even on one structure.", "At a charge of +1 the defect can capture an electron from the conduction-band bottom, which frees 7.46 eV. The atoms then move, by 1.7 amu^½ Å in mass-weighted distance, and give 1.59 eV to phonons, so the emission peaks at 5.86 eV. Of that relaxation, 0.41 eV is the correction for the cell's size, mostly for the ions' polarisation beyond it. The motion and its forces are only those within the cell. By the forces that set off that motion, the phonons' mean energy is 84 meV, and so the Huang–Rhys factor is 19. That makes the band 0.86 eV wide at half its height in the cold, and 0.89 eV at 300 K. The two states' parabolas cross 5.4 eV up, which is the classical barrier to capture without light. Any error in DD-RSH-CAM's gap passes into these energies. Stiff modes rule the phonons' mean energy, so the Huang–Rhys factor is a lower bound. This hybrid's light, as it's calculated here, wasn't checked against measurement.", "The charge +1 is stable by only 0.01 eV, which is within this method's error, so it may not be stable at all. In our tests on oxides of Zn, Cd or main-group metals, DD-RSH-CAM's gap was usually wider than the measured one, in nine of them by 0.7 eV on average. So this gap may be too wide, and levels may lie nearer one edge or both than is given.", "The search didn't go past a charge of +2, at which two O are bonded to each other. Such a state can often take a further hole, so a higher charge may be stable.", "The search can miss holes that are trapped on separate anions, and the hybrid was given a further start for them only where its notes say so, on one choice of atoms. So a state with several holes may lie lower than any here, by some tenths of an eV or more, which would move or add levels on the valence band's side.", "At a charge of +2, some of the holes are in a bond between the host's own O atoms. In DD-RSH-CAM the lowest such bond that we found in the perfect crystal, calculated likewise, has its own level (+2/0) 1.51 eV above the valence-band top. To move two of the defect's holes into one far away would cost 0.52 eV at +2 (by that bond's energy in the first supercell).", "This Sr has no valence electron left to give once the defect's charge is 0, so at +2 the further holes are on the host's atoms."]}, "run_times": ["HSE06 single point, with a search for lower states, in our DFT code, 2 runs (84 atoms): 115 to 163 s each on 8 vCPUs (AMD EPYC).", "HSE06 relaxation, with a search for lower states, in our DFT code, 5 runs (84 atoms): 75 to 1,031 s each on 8 vCPUs (AMD EPYC, Intel Xeon).", "HSE06 band edges of the host in our DFT code (14 atoms): 12 s on 16 vCPUs (AMD EPYC).", "HSE06 relaxation of the host's own cell in our DFT code (14 atoms): 20 s on 8 vCPUs (AMD EPYC).", "HSE06 band edges of the host in our DFT code (14 atoms): 80 s on 8 vCPUs (Intel Xeon).", "DD-RSH-CAM single point, with a search for lower states, in our DFT code, 2 runs (84 atoms): 269 to 335 s each on 8 vCPUs (AMD EPYC, Intel Xeon).", "DD-RSH-CAM relaxation, with a search for lower states, in our DFT code, 5 runs (84 atoms): 305 to 1,667 s each on 8 vCPUs (AMD EPYC, Intel Xeon).", "DD-RSH-CAM band edges of the host in our DFT code (14 atoms): 18 s on 16 vCPUs (AMD EPYC).", "DD-RSH-CAM relaxation of the host's own cell in our DFT code (14 atoms): 108 s on 8 vCPUs (Intel Xeon).", "DD-RSH-CAM band edges of the host in our DFT code (14 atoms): 52 s on 8 vCPUs (AMD EPYC).", "HSE06 single point of a reference in our DFT code, 2 runs (1 to 2 atoms): 17 to 24 s each on 8 vCPUs (AMD EPYC).", "r²SCAN single point, with a search for lower states, in our DFT code, 3 runs (84 atoms): 34 to 41 s each on 8 vCPUs (AMD EPYC).", "r²SCAN single point of a reference in our DFT code, 2 runs (1 to 2 atoms): 3 to 4 s each on 8 vCPUs (AMD EPYC)."]}